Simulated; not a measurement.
{"formula": "LaAg8Al4", "space_group": "I4/mmm", "property": "plasma frequency and Fermi velocity", "method": {"name": "r²SCAN", "program": "The DFT code and BoltzTraP2 26.3.1", "known_error": "In our tests on 28 metals, its plasma frequencies missed the measured ones by 13% in the median and were mostly too high, most of all in the magnets Fe and FeSn, at 1.7 and 2.6 times the measured."}, "notes": ["BoltzTraP2 interpolated the bands from 1503 irreducible k-points. The sums over the Fermi surface are at 300 K, without spin–orbit coupling. The plasma frequency is Drude's, unscreened. All electrons are taken to have one mean free path λ, which isn't calculated. Correlations that make electrons heavier are left out."], "structure": {"cell": {"a": 9.363, "c": 5.366}, "sites": [["La", "2a", 0, 0, 0], ["Ag", "8i", 0.3465, 0, 0], ["Ag", "8j", 0.2796, 0.5, 0], ["Al", "8f", 0.25, 0.25, 0.25]], "relaxed_in": "r²SCAN", "starting_structure": "a calculated one from the Open Quantum Materials Database"}, "values": {"plasma_frequency_eV": 4.52, "rms_fermi_velocity_1e5_m_per_s": 6.28, "resistivity_times_mean_free_path_1e-16_ohm_m2": 16.2, "lowest_plasma_frequency_eV": 4.38, "highest_plasma_frequency_eV": 4.8, "resistivity_times_mean_free_path_along_best_axis_1e-16_ohm_m2": 14.2, "resistivity_times_mean_free_path_along_worst_axis_1e-16_ohm_m2": 17.3}, "ground_state": {"method": "r²SCAN", "program": "dft", "energy_above_hull_meV_per_atom": 0, "magnetic_order": "none"}, "notes_on_the_results": {"notes": ["The plasma frequency is 4.38 eV in the ab plane and 4.80 along c, with a root mean square of 4.52. On their own k-mesh, these sums have 0.36 states per eV and atom at the Fermi level.", "The resistivity times λ is 17.3 × 10⁻¹⁶ Ω m² in the ab plane and 14.2 along c, with a harmonic mean of 16.2."]}, "run_times": {"this_property": ["r²SCAN single point with band energies, 6 runs (13 atoms, 180 k-points): from 22 s (bands at 42 k-points) to 94 s (bands at 574 k-points) on 4 vCPUs, summing to 5.8 min.", "r²SCAN single point with band energies, 2 runs (13 atoms, 180 k-points, bands at 320 k-points): 12 to 20 s each on 16 vCPUs (AMD EPYC).", "r²SCAN single point with band energies, 2 runs (13 atoms, 180 k-points): 4 s (bands at 751 k-points) and 4 s (bands at 752 k-points) on one H100 GPU.", "BoltzTraP2, band interpolation and Boltzmann transport, 5 runs (13 atoms, 6 bands): from 7 s (42 irreducible k-points) to 20 s (1,503 irreducible k-points) on 4 vCPUs (AMD EPYC), summing to 55 s.", "Together these used 35 vCPU-minutes and 7 s of an H100."]}}